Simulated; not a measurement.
{"formula": "Hf2CS", "space_group": "R3m", "property": "plasma frequency and Fermi velocity", "method": {"name": "r²SCAN", "program": "The DFT code and BoltzTraP2 26.3.1", "known_error": "In our tests on 28 metals, its plasma frequencies missed the measured ones by 13% in the median and were mostly too high, most of all in the magnets Fe and FeSn, at 1.7 and 2.6 times the measured."}, "notes": ["BoltzTraP2 interpolated the bands from 396 irreducible k-points. The sums over the Fermi surface are at 300 K, without spin–orbit coupling. The plasma frequency is Drude's, unscreened. All electrons are taken to have one mean free path λ, which isn't calculated. Correlations that make electrons heavier are left out."], "caution": "The crystal's structure or ground state is in some doubt; see the notes after the results.", "structure": {"cell": {"a": 3.36, "c": 18.224}, "sites": [["Hf", "3a", 0, 0, 0], ["Hf", "3a", 0, 0, 0.1993], ["C", "3a", 0, 0, 0.5949], ["S", "3a", 0, 0, 0.766]], "relaxed_in": "r²SCAN", "starting_structure": "a calculated one from the Alexandria database"}, "values": {"plasma_frequency_eV": 1.67, "rms_fermi_velocity_1e5_m_per_s": 4.27, "resistivity_times_mean_free_path_1e-16_ohm_m2": 80.5, "lowest_plasma_frequency_eV": 1.31, "highest_plasma_frequency_eV": 1.82, "resistivity_times_mean_free_path_along_best_axis_1e-16_ohm_m2": 69.3, "resistivity_times_mean_free_path_along_worst_axis_1e-16_ohm_m2": 119}, "ground_state": {"method": "r²SCAN", "program": "dft", "energy_above_hull_meV_per_atom": 18, "magnetic_order": "none"}, "notes_on_the_results": {"notes": ["The plasma frequency is 1.82 eV in the ab plane and 1.31 along c, with a root mean square of 1.67. On their own k-mesh, these sums have 0.087 states per eV and atom at the Fermi level.", "The resistivity times λ is 69.3 × 10⁻¹⁶ Ω m² in the ab plane and 119 along c, with a harmonic mean of 80.5.", "The remaining notes are on the crystal's structure and ground state.", "The crystal lies 18 meV per atom above another structure of this formula, one from the Materials Project in space group P6_3/mmc."]}, "run_times": {"this_property": ["r²SCAN single point with band energies, 3 runs (4 atoms, 864 k-points): from 13 s (bands at 144 k-points) to 20 s (bands at 320 k-points) on 4 vCPUs (Intel Xeon), summing to 49 s.", "BoltzTraP2, band interpolation and Boltzmann transport, 2 runs (4 atoms, 3 bands): 7 s (144 irreducible k-points) and 8 s (396 irreducible k-points) on 4 vCPUs (AMD EPYC).", "Together these used 4.3 vCPU-minutes."]}}